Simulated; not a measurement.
{"formula": "LiCuUTe3", "space_group": "P2_1/m", "property": "orbital make-up of the electronic states", "method": {"name": "r²SCAN+rVV10, with Löwdin's projections of the states", "program": "our DFT code", "known_error": "In our tests on 61 crystals, our DFT code and VASP agreed within 0.05 eV on a centre and 1 point on a share nine times in ten, but another choice of orbitals often changes a share by 10 to 60% of itself, and typically moves a centre by 0.1 eV, or by 0.3 for an early metal's d and 0.7 for a metal's p."}, "notes": ["Our DFT code projects the states on free atoms' orbitals, made orthogonal by Löwdin's method, and our own script averages over energy, so counts and shares are approximate.", "A shell's centre is the mean energy of the middle 80% of its filled states, over all its element's atoms, and its marks are the means around their 10% and 90% points. Its count includes its share of the bonds, so a formally empty shell has one too.", "Energies are from the Fermi level, and states are counted down to −12 eV, or −17 for U 6d, Te 5s and Te 5p. A shell may have gaps between its marks, so its centre is a mean and needn't be a level. Weight in a distant band can pull a mark far out, and the centre too.", "In reality the 5f states of U are much changed by spin–orbit coupling and by correlation, which are left out, so their figures are only a rough guide.", "Densities of states are of both spins, and are converged to about 5%, except beside narrow peaks and in dips. Those at the Fermi level are averaged over about 0.1 eV, so beside a steep edge they take in its tail.", "The rest of the states lies in shells that aren't named, such as most elements' outer s, or in no orbital, as between the atoms. Most metals' empty p shells aren't projected on, so their neighbours' counts and shares take in part of that weight.", "The d shell of U is wide enough to take in part of the neighbours' states, so its weight in the filled states and at the Fermi level can be too high.", "These states are calculated without spin–orbit coupling, which would split Te 5p.", "The remaining notes are on the crystal's structure and ground state.", "A partly filled 5f shell has several states in r²SCAN, and a calculation can end in one that is up to 0.1 eV per atom above the lowest, with another gap and another ranking of the magnetic orders. In our tests, r²SCAN's volumes for metals with moments on uranium ran from 4% too small to 7% too large.", "DFT can miss strong correlation in the 5f bands of uranium, so the real states at the Fermi level may be quite different.", "r²SCAN+rVV10 can give a metal moments that are too large, or that the real one lacks, and can choose the wrong order."], "caution": "The crystal's structure or ground state is in some doubt; see the notes after the results.", "values": {"filled_shells": {"Cu 3d": {"electrons_per_atom": 9.8, "centre_eV": -2.99, "lower_mark_eV": -4.2, "upper_mark_eV": -1.7}, "U 6d": {"electrons_per_atom": 2.5, "centre_eV": null, "lower_mark_eV": null, "upper_mark_eV": -1.2}, "U 5f": {"electrons_per_atom": 3.0, "centre_eV": -1.04, "lower_mark_eV": -2.3, "upper_mark_eV": -0.5}, "Te 5s": {"electrons_per_atom": 1.7, "centre_eV": -11.18, "lower_mark_eV": -12.0, "upper_mark_eV": -8.6}, "Te 5p": {"electrons_per_atom": 4.5, "centre_eV": -2.74, "lower_mark_eV": -4.7, "upper_mark_eV": -1.1}}, "states_at_the_fermi_level_per_eV_per_atom": 0.23, "mean_states_per_eV_per_atom_in_ranges_from_the_fermi_level": {"−1.5 to 0 eV": 0.73, "−0.3 to 0 eV": 0.091, "0 to 0.3 eV": 0.42, "0 to 1.5 eV": 0.89}, "shares_at_the_fermi_level_percent": {"U 5f": 70, "Te 5p": 18, "U 6d": 6, "Cu 3d": 3, "Te 5s": 1, "the rest": 2}, "states_at_the_fermi_level_per_eV_per_atom_of_its_element": {"Cu 3d": 0.035, "U 6d": 0.085, "U 5f": 0.98, "Te 5s": 0.004, "Te 5p": 0.082}}, "structure": {"cell": {"a": 8.444, "b": 4.076, "c": 9.262, "beta": 101.08}, "sites": [["Li", "2e", 0.152, 0.25, 0.1566], ["Cu", "2e", 0.5671, 0.25, 0.5725], ["U", "2e", 0.6777, 0.25, 0.2464], ["Te", "2e", 0.0892, 0.25, 0.8406], ["Te", "2e", 0.2527, 0.25, 0.4824], ["Te", "2e", 0.5936, 0.25, 0.8607]], "relaxed_in": "r²SCAN+rVV10", "starting_structure": "a calculated one from the Alexandria database"}, "ground_state": {"method": "r²SCAN+rVV10", "program": "our DFT code", "energy_above_hull_meV_per_atom": 25, "magnetic_order": "antiferromagnetic", "kind_of_order_is_decided_in_this_method": false}, "notes_on_the_results": {"notes": ["Part of U 6d lies far down, among the s bands, which pull its lower mark down to −10.7 eV, and can pull its centre too, which comes out at −3.72 eV, so neither is given as a value.", "Within 1.5 eV of the Fermi level the density of states, per eV and atom and averaged over about 0.1 eV, is highest (2.24) at +1.40 eV. Within 1.5 eV of the Fermi level it is lowest (0.065) at −0.15 eV.", "The remaining notes are on the crystal's structure and ground state.", "The ground state's moments on uranium are the spins alone, without the orbital moments that spin–orbit coupling brings. The real moments on uranium, and their order, may be quite different, and in many such metals they vanish.", "The magnetic order is undecided, since the lowest states are too close to rank with confidence."]}, "run_times": {"this_property": ["Our DFT code, r²SCAN+rVV10 single point with density of states (24 atoms, 108 k-points, 512-point k-mesh for the density of states, spin-polarised): 12 min on 32 vCPUs (Intel Xeon)."]}}